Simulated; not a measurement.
{"material": "Ca₂In on GaN(10-10)", "family": "contacts to nitride semiconductors", "design": {"semiconductor": "GaN", "face": "(10-10)", "contact": "Ca2In"}, "name": "Ca₂In on GaN(10-10)", "semiconductor": "GaN", "semiconductor_face": "(10-10)", "contact": "Ca2In", "contact_structure": "relaxed from COD 7222694", "contact_space_group": "Pnma", "spin": "none, so any magnetic order is left out", "terminating_element": null, "segregated_element": null, "method": "Periodic cells of alternating semiconductor and contact, each with two interfaces and its own orientation of the contact, which takes the strain. The learned potential PET-MAD chose each cell's endings and arrangement. Our DFT code then relaxed all but the semiconductor's middle in r²SCAN (PAW, 480 eV). A barrier joins r²SCAN's Fermi level to the bulk's HSE06 band edges through the electrostatic potential in that middle, with spin–orbit coupling in the valence edge. It and the interface energy are means of the cell's two interfaces. The interface energy is against the bulk semiconductor and the strained contact, whose strain energy is the learned potential's, at the chemical potentials given, which are in the middle of any range that is left free, and against the pure element for any added atoms. That with no reservoir has each cell at the potentials that favour it least, of those that the two crystals allow. A relaxation has settled once its forces are under 0.12 eV/Å and the next step promises under 0.03 eV, or once they are under 0.35 eV/Å and two steps have gained under 0.03 eV.", "check_against_measurements": {"summary": "This method failed its comparison with measurements on such contacts. Against published electron barriers of 13 contacts on GaN and AlN, it was 1.16 eV off (root mean square), though studies of n-type and p-type layers differ by more than that among themselves. Within one study, the difference between two contacts was 1.00 eV off, which is worse than the 0.42 eV of predicting none. AlGaN₂, BN, most compounds and interface energies are unchecked. That comparison came before the search was made to favour stoichiometric faces, and a rerun of most of its cases was still worse than predicting none. The calculated gaps of GaN and AlN are 3.15 and 5.61 eV, against a measured 3.43 (Liu et al., MRS Proceedings) and 6.02 (Physical Review B 82, 075208, 2010). So these values are this method's, and aren't known to be a real contact's.", "properties": {}}, "notes": ["every interface is clean and at 0 K; the search lets the outer 3 to 4 Å of each crystal mix, which for a reactive metal can take up most or all of the contact, as that may be only 11 Å thick", "the search is short and can miss the lowest arrangement, and the barriers have no image lowering or band bending", "the k-mesh is shifted to leave out the zone's centre, so states at a band's very edge aren't sampled; a negative barrier means that the Fermi level lies in the band, and its size is rough", "VASP supplied the band edges' small steps from the k-mesh to the true extrema, and the spin–orbit shift", "in choosing the cells, any more or less N than a stoichiometric face has was priced at whichever end of the semiconductor's range of chemical potentials favours it least"], "caution": "Some of these results are doubtful; see the notes after them.", "electron_barrier_eV": 1.24, "hole_barrier_eV": 1.91, "hse06_band_gap_eV": 3.15, "interface_energy_J_per_m2": 0.29, "interface_energy_with_no_reservoir_J_per_m2": 0.45, "values_are": "means over the cells", "cells_without_a_result": 0, "barrier_standard_error_eV": 0.24, "barrier_standard_error_is": "from the difference between a cell's two interfaces", "chemical_potentials_against_the_elements_eV": {"Ga": -0.65, "N": -0.65, "Ca": -0.35, "In": -0.7}, "cells": [{"contact_face": "(100)", "contact_strains_percent": [-3.3, -3.5], "area_angstrom2": 49.7, "formula": "Ca18Ga47In8N49", "electron_barrier_eV": 1.15, "hole_barrier_eV": 2.01, "interface_energy_J_per_m2": 0.09, "rough_electron_barriers_at_the_semiconductors_upper_and_lower_faces_from_the_field_in_its_middle_eV": [1.62, 0.67], "k_mesh": [6, 4, 1], "largest_force_eV_per_angstrom": 0.107, "relaxation_settled": true, "thickest_mixed_layer_angstrom": 1.5, "contact_atoms": 26, "contact_atoms_over_3.6_angstrom_from_the_semiconductors": 16, "structure_from_the_learned_potential": {"lattice_angstrom": [[0.0, 5.194, 0.0], [-9.565, 0.0, 0.0], [2.179, 0.033, 38.243]], "species": ["Ca", "Ca", "In", "In", "Ca", "Ca", "Ca", "Ga", "Ga", "N", "Ga", "N", "N", "N", "N", "N", "Ga", "Ga", "Ga", "Ga", "Ga", "Ga", "N", "N", "N", "N", "N", "N", "Ga", "Ga", "Ga", "Ga", "N", "Ga", "N", "Ga", "N", "Ga", "N", "Ga", "N", "Ga", "N", "Ga", "N", "Ga", "N", "Ga", "N", "Ga", "N", "Ga", "N", "Ga", "N", "Ga", "N", "Ga", "N", "Ga", "N", "Ga", "N", "Ga", "N", "Ga", "N", "Ga", "N", "Ga", "N", "Ga", "N", "Ga", "N", "Ga", "N", "Ga", "N", "Ga", "N", "N", "Ga", "Ga", "N", "N", "Ga", "Ga", "Ga", "N", "N", "N", "N", "Ga", "Ga", "Ga", "N", "Ga", "N", "Ga", "N", "N", "Ca", "Ca", "N", "Ca", "Ca", "In", "In", "Ca", "Ca", "Ca", "Ca", "In", "In", "Ca", "Ca", "Ca", "Ca", "In", "In", "Ca"], "cartesian_positions_angstrom": [[-1.668, 2.89, -15.158], [-7.935, 0.287, -14.344], [-4.737, 0.292, -13.344], [-1.575, 0.292, -13.237], [-6.354, 2.867, -11.932], [0.001, 2.87, -11.932], [-3.186, 2.863, -11.913], [-7.977, 5.204, -10.284], [-1.592, 5.168, -10.168], [-7.971, 3.195, -10.159], [-4.784, 5.166, -10.16], [-4.787, 3.196, -10.136], [-1.592, 3.193, -10.126], [-6.384, 0.628, -9.261], [-3.192, 0.63, -9.241], [-9.56, 0.627, -9.249], [-6.391, 2.583, -9.13], [-9.555, 2.581, -9.128], [-3.186, 2.585, -9.116], [-9.56, 5.186, -7.373], [-6.383, 5.187, -7.376], [-3.189, 5.186, -7.354], [-6.379, 3.233, -7.337], [-9.563, 3.233, -7.334], [-3.19, 3.234, -7.327], [-4.787, 0.635, -6.46], [-1.592, 0.636, -6.458], [-7.971, 0.636, -6.459], [-7.971, 2.591, -6.413], [-4.787, 2.59, -6.414], [-1.59, 2.591, -6.414], [-4.784, 0.002, -4.594], [-4.784, 3.24, -4.599], [-1.593, 0.002, -4.594], [-1.594, 3.24, -4.599], [-7.971, 0.002, -4.596], [-7.971, 3.24, -4.598], [-6.377, 2.599, -3.682], [-6.377, 0.642, -3.682], [-3.188, 2.599, -3.682], [-3.188, 0.642, -3.682], [0.0, 2.599, -3.682], [0.0, 0.642, -3.682], [-3.188, 0.002, -1.841], [-3.188, 3.239, -1.841], [0.0, 0.002, -1.841], [0.0, 3.239, -1.841], [-6.377, 0.002, -1.841], [-6.377, 3.239, -1.841], [-4.783, 2.599, -0.92], [-4.783, 0.642, -0.92], [-1.594, 2.599, -0.92], [-1.594, 0.642, -0.92], [-7.971, 2.599, -0.92], [-7.971, 0.642, -0.92], [-1.594, 0.002, 0.92], [-1.594, 3.239, 0.92], [-7.971, 0.002, 0.92], [-7.971, 3.239, 0.92], [-4.783, 0.002, 0.92], [-4.783, 3.239, 0.92], [-3.188, 2.599, 1.841], [-3.188, 0.642, 1.841], [0.0, 2.599, 1.841], [0.0, 0.642, 1.841], [-6.377, 2.599, 1.841], [-6.377, 0.642, 1.841], [0.0, 0.002, 3.682], [0.0, 3.239, 3.682], [-6.377, 0.002, 3.682], [-6.377, 3.239, 3.682], [-3.188, 0.002, 3.682], [-3.188, 3.239, 3.682], [-1.587, 2.598, 4.592], [-1.592, 0.641, 4.608], [-7.977, 2.6, 4.608], [-7.97, 0.639, 4.618], [-4.784, 2.599, 4.579], [-4.785, 0.648, 4.581], [-4.78, 5.201, 6.407], [-4.789, 3.252, 6.402], [-1.573, 3.244, 6.424], [-1.587, 5.201, 6.457], [-7.973, 5.198, 6.467], [-7.994, 3.236, 6.462], [-3.21, 0.663, 7.325], [-3.193, 2.611, 7.315], [-6.355, 2.612, 7.334], [-0.029, 2.594, 7.387], [-6.351, 0.657, 7.361], [-9.558, 0.634, 7.415], [-3.119, 3.291, 9.055], [-6.438, 3.281, 9.134], [-3.216, 5.196, 9.144], [-6.303, 5.196, 9.177], [-0.011, 5.214, 9.299], [-0.042, 3.248, 9.404], [-7.925, 2.503, 9.882], [-1.619, 0.651, 10.086], [-1.77, 2.572, 10.124], [-7.932, 0.64, 10.154], [-4.76, 0.341, 10.429], [-4.694, 2.846, 10.592], [-2.755, 0.28, 11.968], [-2.399, 2.922, 12.087], [-6.566, 0.315, 11.982], [-0.153, 2.968, 12.472], [-6.755, 2.909, 13.869], [-8.691, 0.336, 14.523], [-3.415, 2.905, 14.149], [-9.088, 2.93, 16.211], [-5.649, 0.318, 16.033], [-1.898, 0.328, 16.712], [-8.405, 0.332, 17.882], [-3.489, 2.925, 17.537], [-6.468, 2.922, 18.707], [-10.4, 2.923, 19.596], [-4.053, 0.323, 19.975], [-7.828, 0.326, 20.933], [-1.299, 0.325, 21.961], [-6.065, 2.918, 21.866], [-3.099, 2.922, 22.752]]}, "structure_relaxed_in_r2scan": {"lattice_angstrom": [[0.0, 5.194, 0.0], [-9.565, 0.0, 0.0], [2.238, 0.119, 38.111]], "species": ["Ca", "Ca", "In", "In", "Ca", "Ca", "Ca", "Ga", "Ga", "N", "Ga", "N", "N", "N", "N", "N", "Ga", "Ga", "Ga", "Ga", "Ga", "Ga", "N", "N", "N", "N", "N", "N", "Ga", "Ga", "Ga", "Ga", "N", "Ga", "N", "Ga", "N", "Ga", "N", "Ga", "N", "Ga", "N", "Ga", "N", "Ga", "N", "Ga", "N", "Ga", "N", "Ga", "N", "Ga", "N", "Ga", "N", "Ga", "N", "Ga", "N", "Ga", "N", "Ga", "N", "Ga", "N", "Ga", "N", "Ga", "N", "Ga", "N", "Ga", "N", "Ga", "N", "Ga", "N", "Ga", "N", "N", "Ga", "Ga", "N", "N", "Ga", "Ga", "Ga", "N", "N", "N", "N", "Ga", "Ga", "Ga", "N", "Ga", "N", "Ga", "N", "N", "Ca", "Ca", "N", "Ca", "Ca", "In", "In", "Ca", "Ca", "Ca", "Ca", "In", "In", "Ca", "Ca", "Ca", "Ca", "In", "In", "Ca"], "cartesian_positions_angstrom": [[-1.65, 2.795, -15.072], [-7.933, 0.166, -14.223], [-4.676, 0.153, -13.263], [-1.593, 0.172, -13.194], [-6.364, 2.664, -11.852], [0.016, 2.729, -11.884], [-3.183, 2.757, -11.86], [-7.978, 5.238, -10.393], [-1.59, 5.173, -10.182], [-7.967, 3.214, -10.141], [-4.784, 5.173, -10.205], [-4.783, 3.201, -10.112], [-1.589, 3.204, -10.107], [-6.379, 0.648, -9.275], [-3.191, 0.641, -9.245], [-9.562, 0.645, -9.259], [-6.395, 2.607, -9.107], [-9.544, 2.603, -9.114], [-3.186, 2.598, -9.098], [-9.558, 5.205, -7.4], [-6.383, 5.208, -7.407], [-3.189, 5.202, -7.371], [-6.378, 3.255, -7.314], [-9.562, 3.252, -7.316], [-3.188, 3.25, -7.308], [-4.788, 0.647, -6.461], [-1.59, 0.646, -6.459], [-7.969, 0.65, -6.464], [-7.971, 2.603, -6.41], [-4.786, 2.6, -6.41], [-1.588, 2.6, -6.411], [-4.784, 0.006, -4.603], [-4.783, 3.244, -4.592], [-1.593, 0.005, -4.602], [-1.594, 3.244, -4.592], [-7.971, 0.006, -4.605], [-7.971, 3.245, -4.591], [-6.377, 2.599, -3.682], [-6.377, 0.642, -3.682], [-3.188, 2.599, -3.682], [-3.188, 0.642, -3.682], [0.0, 2.599, -3.682], [0.0, 0.642, -3.682], [-3.188, 0.002, -1.841], [-3.188, 3.239, -1.841], [0.0, 0.002, -1.841], [0.0, 3.239, -1.841], [-6.377, 0.002, -1.841], [-6.377, 3.239, -1.841], [-4.783, 2.599, -0.92], [-4.783, 0.642, -0.92], [-1.594, 2.599, -0.92], [-1.594, 0.642, -0.92], [-7.971, 2.599, -0.92], [-7.971, 0.642, -0.92], [-1.594, 0.002, 0.92], [-1.594, 3.239, 0.92], [-7.971, 0.002, 0.92], [-7.971, 3.239, 0.92], [-4.783, 0.002, 0.92], [-4.783, 3.239, 0.92], [-3.188, 2.599, 1.841], [-3.188, 0.642, 1.841], [0.0, 2.599, 1.841], [0.0, 0.642, 1.841], [-6.377, 2.599, 1.841], [-6.377, 0.642, 1.841], [0.0, 0.002, 3.682], [0.0, 3.239, 3.682], [-6.377, 0.002, 3.682], [-6.377, 3.239, 3.682], [-3.188, 0.002, 3.682], [-3.188, 3.239, 3.682], [-1.587, 2.597, 4.598], [-1.593, 0.641, 4.604], [-7.979, 2.599, 4.612], [-7.971, 0.64, 4.611], [-4.784, 2.598, 4.583], [-4.784, 0.648, 4.574], [-4.785, 5.2, 6.406], [-4.791, 3.253, 6.398], [-1.576, 3.244, 6.426], [-1.59, 5.199, 6.458], [-7.978, 5.196, 6.466], [-8.002, 3.237, 6.456], [-3.213, 0.662, 7.32], [-3.199, 2.61, 7.319], [-6.362, 2.608, 7.328], [-0.032, 2.594, 7.395], [-6.355, 0.656, 7.348], [-9.564, 0.636, 7.406], [-3.137, 3.287, 9.06], [-6.444, 3.275, 9.118], [-3.225, 5.194, 9.142], [-6.314, 5.19, 9.173], [-0.019, 5.212, 9.294], [-0.052, 3.243, 9.38], [-7.934, 2.502, 9.877], [-1.625, 0.651, 10.088], [-1.773, 2.573, 10.122], [-7.939, 0.635, 10.145], [-4.773, 0.338, 10.426], [-4.718, 2.848, 10.59], [-2.786, 0.261, 11.946], [-2.381, 2.92, 12.079], [-6.594, 0.326, 11.988], [-0.147, 2.92, 12.503], [-6.724, 2.917, 13.93], [-8.667, 0.316, 14.573], [-3.357, 2.892, 14.143], [-9.086, 2.912, 16.253], [-5.604, 0.31, 16.1], [-1.879, 0.312, 16.773], [-8.416, 0.315, 17.92], [-3.486, 2.91, 17.54], [-6.471, 2.909, 18.688], [-10.345, 2.917, 19.602], [-4.046, 0.317, 19.998], [-7.749, 0.312, 20.936], [-1.224, 0.326, 21.972], [-5.981, 2.896, 21.809], [-3.025, 2.917, 22.723]]}}, {"contact_face": "(101)", "contact_strains_percent": [3.9, -3.3], "area_angstrom2": 66.2, "formula": "Ca24Ga64In12N64", "electron_barrier_eV": 1.34, "hole_barrier_eV": 1.81, "interface_energy_J_per_m2": 0.49, "rough_electron_barriers_at_the_semiconductors_upper_and_lower_faces_from_the_field_in_its_middle_eV": [1.44, 1.24], "k_mesh": [6, 2, 1], "largest_force_eV_per_angstrom": 0.058, "relaxation_settled": true, "thickest_mixed_layer_angstrom": 2.6, "contact_atoms": 36, "contact_atoms_over_3.6_angstrom_from_the_semiconductors": 21, "structure_from_the_learned_potential": {"lattice_angstrom": [[0.0, 5.194, 0.0], [-12.754, 0.0, 0.0], [-1.475, 0.022, 39.071]], "species": ["In", "Ca", "In", "Ga", "Ca", "Ca", "Ca", "Ca", "Ca", "N", "Ga", "Ga", "N", "N", "N", "Ga", "N", "N", "Ga", "N", "Ga", "N", "Ga", "Ga", "Ga", "Ga", "Ga", "N", "N", "N", "Ga", "N", "N", "N", "N", "N", "Ga", "Ga", "Ga", "Ga", "Ga", "N", "Ga", "N", "Ga", "N", "Ga", "N", "Ga", "N", "Ga", "N", "Ga", "N", "Ga", "N", "Ga", "N", "Ga", "N", "Ga", "N", "Ga", "N", "Ga", "N", "Ga", "N", "Ga", "N", "Ga", "N", "Ga", "N", "Ga", "N", "Ga", "N", "Ga", "N", "Ga", "N", "Ga", "N", "Ga", "N", "Ga", "N", "Ga", "N", "Ga", "N", "Ga", "N", "Ga", "N", "Ga", "N", "Ga", "N", "Ga", "N", "Ga", "N", "Ga", "Ga", "Ga", "Ga", "N", "N", "N", "N", "N", "N", "N", "Ga", "N", "Ga", "Ga", "Ga", "Ga", "Ga", "N", "Ga", "Ga", "N", "N", "N", "N", "Ga", "N", "Ga", "Ga", "N", "N", "Ga", "Ca", "Ca", "Ca", "In", "In", "In", "In", "Ca", "Ca", "Ca", "In", "In", "Ca", "Ca", "Ca", "Ca", "In", "Ca", "Ca", "In", "Ca", "Ca", "Ca", "In", "In", "Ca", "Ca", "Ca"], "cartesian_positions_angstrom": [[-1.991, 2.908, -15.068], [-8.216, 0.301, -14.328], [-11.232, 0.306, -13.118], [-1.629, 0.306, -13.021], [-6.478, 2.881, -12.059], [-12.754, 2.887, -12.021], [-3.112, 2.878, -12.036], [-9.627, 2.886, -11.872], [-4.771, 0.197, -10.448], [-4.794, 2.907, -10.412], [-11.162, 5.181, -10.223], [-1.568, 5.19, -10.18], [-1.574, 3.205, -10.198], [-7.999, 3.206, -10.189], [-11.164, 3.188, -10.14], [-7.993, 5.176, -10.125], [-12.726, 0.627, -9.255], [-9.601, 0.626, -9.241], [-6.39, 2.574, -9.183], [-6.527, 0.662, -9.142], [-3.17, 2.577, -9.181], [-3.022, 0.663, -9.147], [0.001, 2.583, -9.155], [-9.576, 2.577, -9.118], [-0.004, 5.191, -7.374], [-3.167, 5.197, -7.361], [-6.389, 5.197, -7.352], [-6.367, 3.241, -7.375], [-3.196, 3.243, -7.375], [-0.008, 3.234, -7.352], [-9.567, 5.191, -7.356], [-9.563, 3.234, -7.332], [-11.164, 0.638, -6.454], [-4.778, 0.64, -6.453], [-1.578, 0.634, -6.426], [-7.985, 0.637, -6.424], [-4.78, 2.596, -6.439], [-1.604, 2.588, -6.432], [-7.956, 2.59, -6.426], [-11.168, 2.594, -6.42], [-4.781, 0.003, -4.602], [-4.783, 3.239, -4.608], [-1.591, -0.001, -4.59], [-1.597, 3.237, -4.605], [-11.16, 0.002, -4.596], [-11.16, 3.24, -4.6], [-7.973, -0.001, -4.586], [-7.969, 3.238, -4.601], [-6.377, 2.599, -3.682], [-6.377, 0.642, -3.682], [-3.188, 2.599, -3.682], [-3.188, 0.642, -3.682], [0.0, 2.599, -3.682], [0.0, 0.642, -3.682], [-9.565, 2.599, -3.682], [-9.565, 0.642, -3.682], [-3.188, 0.002, -1.841], [-3.188, 3.239, -1.841], [0.0, 0.002, -1.841], [0.0, 3.239, -1.841], [-9.565, 0.002, -1.841], [-9.565, 3.239, -1.841], [-6.377, 0.002, -1.841], [-6.377, 3.239, -1.841], [-4.783, 2.599, -0.92], [-4.783, 0.642, -0.92], [-1.594, 2.599, -0.92], [-1.594, 0.642, -0.92], [-11.16, 2.599, -0.92], [-11.16, 0.642, -0.92], [-7.971, 2.599, -0.92], [-7.971, 0.642, -0.92], [-1.594, 0.002, 0.92], [-1.594, 3.239, 0.92], [-11.16, 0.002, 0.92], [-11.16, 3.239, 0.92], [-7.971, 0.002, 0.92], [-7.971, 3.239, 0.92], [-4.783, 0.002, 0.92], [-4.783, 3.239, 0.92], [-3.188, 2.599, 1.841], [-3.188, 0.642, 1.841], [0.0, 2.599, 1.841], [0.0, 0.642, 1.841], [-9.565, 2.599, 1.841], [-9.565, 0.642, 1.841], [-6.377, 2.599, 1.841], [-6.377, 0.642, 1.841], [0.0, 0.002, 3.682], [0.0, 3.239, 3.682], [-9.565, 0.002, 3.682], [-9.565, 3.239, 3.682], [-6.377, 0.002, 3.682], [-6.377, 3.239, 3.682], [-3.188, 0.002, 3.682], [-3.188, 3.239, 3.682], [-1.595, 2.603, 4.6], [-1.598, 0.646, 4.589], [-11.162, 2.6, 4.595], [-11.161, 0.645, 4.593], [-7.968, 2.598, 4.593], [-7.97, 0.643, 4.599], [-4.781, 2.602, 4.602], [-4.781, 0.645, 4.595], [-1.598, 5.2, 6.413], [-4.78, 5.198, 6.422], [-11.15, 5.204, 6.432], [-7.971, 5.203, 6.44], [-11.172, 3.246, 6.437], [-7.955, 3.244, 6.436], [-1.599, 3.246, 6.456], [-4.773, 3.242, 6.459], [-0.014, 0.649, 7.316], [-3.187, 0.647, 7.341], [-6.36, 0.646, 7.342], [-9.563, 2.597, 7.316], [-9.563, 0.646, 7.346], [-6.372, 2.602, 7.364], [-3.182, 2.602, 7.386], [-12.758, 2.603, 7.367], [-3.178, 5.2, 9.149], [-0.035, 5.216, 9.132], [-9.56, 3.272, 9.134], [-6.338, 5.218, 9.175], [-9.565, 5.221, 9.231], [-0.005, 3.258, 9.248], [-6.374, 3.258, 9.242], [-3.183, 3.241, 9.264], [-11.198, 0.66, 10.035], [-4.799, 2.572, 10.161], [-7.939, 0.658, 10.056], [-11.11, 2.576, 10.056], [-8.015, 2.577, 10.071], [-1.591, 0.615, 10.155], [-4.763, 0.623, 10.17], [-1.573, 2.59, 10.244], [-3.163, 0.306, 11.95], [-12.272, 0.262, 11.995], [-7.096, 0.275, 12.117], [-9.589, 2.969, 12.531], [-1.559, 2.921, 13.231], [-4.837, 2.923, 13.102], [-9.759, 0.346, 14.303], [-11.512, 2.928, 15.181], [-1.228, 0.324, 15.275], [-7.586, 2.92, 15.231], [-5.178, 0.333, 14.929], [-0.974, 2.923, 17.621], [-3.838, 2.929, 16.055], [-9.683, 0.324, 17.505], [-2.974, 5.522, 18.241], [-6.282, 0.324, 18.18], [-8.053, 2.922, 18.66], [0.019, 0.326, 19.155], [-10.626, 2.92, 20.456], [-4.137, 0.327, 21.121], [-5.84, 2.92, 21.222], [-8.345, 0.322, 21.3], [-2.035, 2.923, 20.867], [1.17, 0.325, 21.975], [-8.131, 2.919, 23.657], [-5.733, 0.32, 24.152], [0.652, 2.92, 23.796], [-1.795, 0.328, 23.359]]}, "structure_relaxed_in_r2scan": {"lattice_angstrom": [[0.0, 5.194, 0.0], [-12.754, 0.0, 0.0], [-1.526, 0.039, 39.064]], "species": ["In", "Ca", "In", "Ga", "Ca", "Ca", "Ca", "Ca", "Ca", "N", "Ga", "Ga", "N", "N", "N", "Ga", "N", "N", "Ga", "N", "Ga", "N", "Ga", "Ga", "Ga", "Ga", "Ga", "N", "N", "N", "Ga", "N", "N", "N", "N", "N", "Ga", "Ga", "Ga", "Ga", "Ga", "N", "Ga", "N", "Ga", "N", "Ga", "N", "Ga", "N", "Ga", "N", "Ga", "N", "Ga", "N", "Ga", "N", "Ga", "N", "Ga", "N", "Ga", "N", "Ga", "N", "Ga", "N", "Ga", "N", "Ga", "N", "Ga", "N", "Ga", "N", "Ga", "N", "Ga", "N", "Ga", "N", "Ga", "N", "Ga", "N", "Ga", "N", "Ga", "N", "Ga", "N", "Ga", "N", "Ga", "N", "Ga", "N", "Ga", "N", "Ga", "N", "Ga", "N", "Ga", "Ga", "Ga", "Ga", "N", "N", "N", "N", "N", "N", "N", "Ga", "N", "Ga", "Ga", "Ga", "Ga", "Ga", "N", "Ga", "Ga", "N", "N", "N", "N", "Ga", "N", "Ga", "Ga", "N", "N", "Ga", "Ca", "Ca", "Ca", "In", "In", "In", "In", "Ca", "Ca", "Ca", "In", "In", "Ca", "Ca", "Ca", "Ca", "In", "Ca", "Ca", "In", "Ca", "Ca", "Ca", "In", "In", "Ca", "Ca", "Ca"], "cartesian_positions_angstrom": [[-1.86, 2.88, -15.092], [-8.148, 0.283, -14.282], [-11.182, 0.288, -13.075], [-1.645, 0.318, -13.003], [-6.496, 2.89, -12.024], [-12.731, 2.886, -12.016], [-3.112, 2.893, -12.022], [-9.618, 2.829, -11.833], [-4.794, 0.214, -10.451], [-4.796, 2.908, -10.408], [-11.16, 5.19, -10.224], [-1.574, 5.187, -10.168], [-1.575, 3.209, -10.213], [-7.996, 3.213, -10.18], [-11.167, 3.204, -10.123], [-7.986, 5.217, -10.213], [-12.731, 0.636, -9.249], [-9.593, 0.641, -9.246], [-6.404, 2.578, -9.172], [-6.533, 0.666, -9.137], [-3.171, 2.577, -9.184], [-3.037, 0.664, -9.148], [-0.003, 2.59, -9.154], [-9.572, 2.593, -9.106], [-0.005, 5.197, -7.379], [-3.172, 5.203, -7.364], [-6.399, 5.202, -7.361], [-6.37, 3.248, -7.36], [-3.199, 3.247, -7.372], [-0.011, 3.24, -7.345], [-9.562, 5.202, -7.376], [-9.562, 3.247, -7.318], [-11.163, 0.643, -6.459], [-4.783, 0.643, -6.452], [-1.58, 0.64, -6.426], [-7.99, 0.643, -6.42], [-4.783, 2.597, -6.439], [-1.608, 2.591, -6.433], [-7.958, 2.592, -6.422], [-11.169, 2.597, -6.423], [-4.782, 0.004, -4.606], [-4.782, 3.24, -4.604], [-1.592, 0.001, -4.594], [-1.597, 3.239, -4.602], [-11.16, 0.005, -4.604], [-11.161, 3.242, -4.598], [-7.974, 0.001, -4.591], [-7.968, 3.241, -4.595], [-6.377, 2.599, -3.682], [-6.377, 0.642, -3.682], [-3.188, 2.599, -3.682], [-3.188, 0.642, -3.682], [0.0, 2.599, -3.682], [0.0, 0.642, -3.682], [-9.565, 2.599, -3.682], [-9.565, 0.642, -3.682], [-3.188, 0.002, -1.841], [-3.188, 3.239, -1.841], [0.0, 0.002, -1.841], [0.0, 3.239, -1.841], [-9.565, 0.002, -1.841], [-9.565, 3.239, -1.841], [-6.377, 0.002, -1.841], [-6.377, 3.239, -1.841], [-4.783, 2.599, -0.92], [-4.783, 0.642, -0.92], [-1.594, 2.599, -0.92], [-1.594, 0.642, -0.92], [-11.16, 2.599, -0.92], [-11.16, 0.642, -0.92], [-7.971, 2.599, -0.92], [-7.971, 0.642, -0.92], [-1.594, 0.002, 0.92], [-1.594, 3.239, 0.92], [-11.16, 0.002, 0.92], [-11.16, 3.239, 0.92], [-7.971, 0.002, 0.92], [-7.971, 3.239, 0.92], [-4.783, 0.002, 0.92], [-4.783, 3.239, 0.92], [-3.188, 2.599, 1.841], [-3.188, 0.642, 1.841], [0.0, 2.599, 1.841], [0.0, 0.642, 1.841], [-9.565, 2.599, 1.841], [-9.565, 0.642, 1.841], [-6.377, 2.599, 1.841], [-6.377, 0.642, 1.841], [0.0, 0.002, 3.682], [0.0, 3.239, 3.682], [-9.565, 0.002, 3.682], [-9.565, 3.239, 3.682], [-6.377, 0.002, 3.682], [-6.377, 3.239, 3.682], [-3.188, 0.002, 3.682], [-3.188, 3.239, 3.682], [-1.595, 2.601, 4.606], [-1.597, 0.646, 4.587], [-11.163, 2.598, 4.599], [-11.16, 0.644, 4.591], [-7.968, 2.598, 4.597], [-7.969, 0.643, 4.594], [-4.782, 2.601, 4.607], [-4.78, 0.645, 4.592], [-1.598, 5.199, 6.414], [-4.78, 5.198, 6.422], [-11.151, 5.202, 6.432], [-7.972, 5.202, 6.438], [-11.174, 3.245, 6.439], [-7.956, 3.244, 6.436], [-1.6, 3.245, 6.46], [-4.774, 3.242, 6.461], [-0.014, 0.654, 7.31], [-3.186, 0.648, 7.336], [-6.36, 0.649, 7.331], [-9.563, 2.595, 7.321], [-9.564, 0.647, 7.337], [-6.376, 2.6, 7.372], [-3.184, 2.602, 7.396], [-12.757, 2.604, 7.379], [-3.176, 5.199, 9.148], [-0.039, 5.219, 9.129], [-9.561, 3.268, 9.136], [-6.335, 5.217, 9.165], [-9.566, 5.224, 9.22], [-0.003, 3.257, 9.256], [-6.378, 3.254, 9.243], [-3.185, 3.239, 9.268], [-11.196, 0.659, 10.033], [-4.801, 2.566, 10.17], [-7.94, 0.659, 10.044], [-11.109, 2.574, 10.075], [-8.016, 2.585, 10.099], [-1.589, 0.617, 10.161], [-4.762, 0.616, 10.168], [-1.578, 2.59, 10.258], [-3.156, 0.28, 11.932], [-12.274, 0.21, 11.968], [-7.077, 0.241, 12.068], [-9.56, 2.946, 12.518], [-1.549, 2.898, 13.206], [-4.884, 2.907, 13.027], [-9.69, 0.327, 14.302], [-11.526, 2.908, 15.131], [-1.207, 0.312, 15.344], [-7.574, 2.906, 15.21], [-5.17, 0.316, 14.867], [-0.988, 2.918, 17.688], [-3.651, 2.912, 15.895], [-9.8, 0.316, 17.519], [-3.123, 5.512, 18.344], [-6.403, 0.318, 18.021], [-8.072, 2.914, 18.592], [-0.066, 0.323, 19.227], [-10.655, 2.92, 20.414], [-4.146, 0.324, 21.251], [-5.845, 2.92, 21.078], [-8.357, 0.324, 21.21], [-2.046, 2.921, 20.926], [1.199, 0.324, 21.974], [-8.145, 2.923, 23.566], [-5.777, 0.326, 24.126], [0.68, 2.924, 23.811], [-1.737, 0.322, 23.391]]}}], "notes_on_the_results": {"notes": ["in 1 of its 2 cells the two crystals have mixed, so the interface isn't abrupt: the barrier there is that of the mixed layer found, and not of the contact's own crystal and face, and the interface energy includes the heat of that reaction, as far as this thin cell and short search let it go", "the search could add or remove atoms at the chemical potentials given, as if from a reservoir, and the interface energy includes what that gained; had the two crystals been their only source, with pure elements left over, the same cells would give 0.45 J/m², or less if those elements reacted in turn"]}, "run_times": ["structure search with the learned potential PET-MAD, 2 runs (122 to 164 atoms): 587 to 696 s each on 16 vCPUs (AMD EPYC).", "r²SCAN relaxation in our DFT code, 2 runs (122 to 164 atoms): 390 to 1,348 s each on 16 vCPUs (AMD EPYC).", "r²SCAN single point in our DFT code (122 atoms): 936 s on 16 vCPUs (Intel Xeon).", "r²SCAN single point in our DFT code (164 atoms): 151 s on 16 vCPUs (AMD EPYC)."]}